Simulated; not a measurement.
{"property": "hyperfine couplings of a paramagnetic defect, as ESR and ENDOR would see them", "host": "α-quartz SiO₂", "formula": "SiO2", "defect": "S on a site of O next to Zr on a site of Si", "symbol": "S_O–Zr_Si", "charge": 1, "spin_S": "1/2", "method": "Every coupling is calculated by DFT, and not measured, in the plane-wave PAW program VASP 6.6.1 (a patched build), with the tensors as in Szász, Hornos, Marsman and Gali (Phys. Rev. B 88, 075202). Each is under its method's name: the screened hybrid HSE06; DD-PBE0, an unscreened hybrid with a share of 1/ε∞ = 0.417 of exact exchange (with ε∞ from r²SCAN in our DFT code); the meta-GGA r²SCAN; or the GGA PBEsol. With less exact exchange a trapped carrier tends to spread further. The cell has 144 sites, on r²SCAN's lattice from our DFT code, with the Γ point alone, a cutoff of 400 eV and the PAW files O, S_GW, Si_GW and Zr_sv_GW. The starting structure and the spin came from an earlier search over sites, shapes and spins, in r²SCAN and HSE06 in our DFT code. HSE06 relaxed it at that spin, aiming at forces under 0.05 eV/Å. Each method was then made self-consistent at that one structure and spin, from HSE06's orbitals. The contact term includes VASP's perturbative term for the core's polarisation at O, which VASP finds with a GGA's potential in every method. It leaves out the frozen core's polarisation at S, Si and Zr. The calculation is scalar-relativistic, with no spin–orbit coupling, and so has no g shift and no orbital term. It has no vibrations either. Nuclear spins, moments and abundances are from EasySpin's table, after Stone (IAEA INDC(NDS)-0658 and 0650).", "lab_check": "For nuclei other than transition-metal guests' own, the method passed its check against 73 measured couplings of 45 centres: HSE06's median error in a coupling's size was 7%, with 65 within 30%. DD-PBE0's was 7%, r²SCAN's 10% and PBEsol's 19%. HSE06's median error in 16 measured quadrupole couplings' sizes was 8%, and 58 of 71 centres had the point group of their source's model. Signs weren't checked, and many of the measured values were read from abstracts or from others' tables. Another 8 measured centres have no finished calculation.", "known_error": "In tests in HSE06 on a few centres, the largest coupling of the atom with the most spin changed by up to 7% in a cell twice as large (5 centres, in SiC, AlN, Si₃N₄ and HfO₂), by up to 3% with a higher cutoff and finer grids (9 centres), and by under 1% when relaxed further (10). In the first two of those tests, weaker couplings changed by up to 11% and 6%. All of those were at the Γ point. For five more centres in smaller cells of InGaZnO₄, In₂O₃ and ZnO, three of them at a mean-value point, the higher cutoff and finer grids changed none by over 4%. In narrower gaps the spin reaches further, and the errors are larger: for Se⁺ in Si, in PBEsol, 512 sites on a mesh changed the nearest Si's coupling by about 20%, and a weaker one by over a factor of two. Each PAW file was tested on a few small radicals or free ions, against all-electron X2C in PySCF in the same functional, with the coupling's operator by our own code. Each isotope below has VASP's error in a for the worst test with s-like spin, and for the worst with pure p or d spin, whose a comes from polarisation alone, where there was such a test. Those errors are percentages of the all-electron HSE06 value, and a positive one lies on the side away from zero. With p or d spin, much of r²SCAN's and PBEsol's difference from HSE06 in a is this error in the core's treatment, so b and the atoms' spins compare the functionals more fairly. The field gradients weren't tested in that way. Quadrupole couplings of B, Zn, Ga, Ge and In may be somewhat off. Searching 61 defects again, with three times the random moves, found a lower state at 7 of their 183 stable charges (4%).", "definitions": "Couplings are for H = S·A·I, with the state's whole spin S, and include the sign of the isotope's magnetic moment. The isotropic part a is the contact term. The axial part b is half of the dipolar principal value of largest size, so an axial tensor has a + 2b along its axis and a − b across it. At g = 2, 28.0 MHz splits a line by 1 mT. Vzz is the electric field gradient's principal value of largest size, and η is |Vxx − Vyy|/|Vzz|. In the methods other than HSE06, b and Vzz are from the principal values whose axes lie nearest to HSE06's. An atom's spin is the net spin, in electrons, of all the space that is nearer to it than to any other atom, so a vacancy's is shared among its neighbours. The parts by angular momentum are those within its PAW sphere, which misses much of a diffuse orbital and can take in some of a neighbour's. Places are in Å from the defect's middle. They and the axes are in the Cartesian frame of the primitive cell below. A small v is a vacancy.", "notes": ["A small a of Zr is rough, and wasn't used in finding the point group. The couplings were calculated with VASP's fine grid doubled. "], "structure_in_HSE06": {"in_words": "One Zr lies between the sites, with 5 O at 1.90 to 2.57 Å and 1 S at 2.75 Å. One S lies 0.47 Å from a 2-fold site of O, with 1 Si at 2.13 Å and 1 Zr at 2.75 Å. A 4-fold site of Si is empty, 1.25 Å from the Zr and 1.51 Å from the S. Those two atoms are 2.75 Å apart.", "atoms_as_element_x_y_z_spin": ["Zr -1.02 0.31 -0.79 -0.01", "S 1.05 -0.25 0.92 0.87", "O 0.65 0.69 -1.70 0.03", "O -1.37 1.37 0.75 0.02", "O -1.37 -1.56 -0.84 0.00", "Si 1.49 -2.19 1.68 0.01"]}, "spin_on_all_atoms_by_element": {"HSE06": {"O": 0.13, "S": 0.87, "Si": 0.01, "Zr": -0.01}, "DD-PBE0": {"O": 0.11, "S": 0.89, "Si": 0.01, "Zr": -0.01}, "r²SCAN": {"O": 0.15, "S": 0.85, "Si": 0.0, "Zr": -0.01}, "PBEsol": {"O": 0.19, "S": 0.81, "Si": 0.01, "Zr": -0.01}}, "isotopes": {"³³S": {"I": "3/2", "γ/2π_MHz/T": 3.272, "Q_barn": -0.0678, "natural_abundance_percent": 0.76, "tests_on_radicals": {"with s-like spin": {"all_electron_a_in_HSE06_MHz": 230, "VASP's_error_percent": {"HSE06": 1, "r²SCAN": -3, "PBEsol": 3}}, "with pure p spin": {"all_electron_a_in_HSE06_MHz": 34.3, "VASP's_error_percent": {"HSE06": -1, "r²SCAN": -18, "PBEsol": 18}}, "VASP's_error_in_b_in_HSE06_percent": 0}}, "⁹¹Zr": {"I": "5/2", "γ/2π_MHz/T": -3.975, "Q_barn": -0.176, "natural_abundance_percent": 11.22, "tests_on_radicals": {"with pure d spin": {"all_electron_a_in_HSE06_MHz": 241, "VASP's_error_percent": {"HSE06": 16, "r²SCAN": 58}}, "with s-like spin": {"all_electron_a_in_HSE06_MHz": -255, "VASP's_error_percent": {"HSE06": -12, "r²SCAN": -9, "PBEsol": -10}}, "VASP's_error_in_b_in_HSE06_percent": 0}}, "²⁹Si": {"I": "1/2", "γ/2π_MHz/T": -8.465, "natural_abundance_percent": 4.6832, "tests_on_radicals": {"with s-like spin": {"all_electron_a_in_HSE06_MHz": -416, "VASP's_error_percent": {"HSE06": 1, "r²SCAN": -5, "PBEsol": 2}}, "with pure p spin": {"all_electron_a_in_HSE06_MHz": -145, "VASP's_error_percent": {"HSE06": 3, "r²SCAN": -15, "PBEsol": 8}}, "VASP's_error_in_b_in_HSE06_percent": -1}}, "¹⁷O": {"I": "5/2", "γ/2π_MHz/T": -5.774, "Q_barn": -0.0256, "natural_abundance_percent": 0.038, "tests_on_radicals": {"with s-like spin": {"all_electron_a_in_HSE06_MHz": -275, "VASP's_error_percent": {"HSE06": 3, "r²SCAN": 15, "PBEsol": 6}}, "with pure p spin": {"all_electron_a_in_HSE06_MHz": -58.8, "VASP's_error_percent": {"HSE06": 5, "r²SCAN": 69, "PBEsol": 19}}, "VASP's_error_in_b_in_HSE06_percent": 2}}}, "about_the_shells": "No symmetry was imposed on the runs. The approximate point group has those of the crystal's operations that keep the nearby atoms within 0.07 Å (0.2 Å in a flexible network, if its bonds match), and the main spins and their couplings within 15%, in HSE06 or on a mesh if one was run. Spins and tensors are averaged over it, since the supercell and its k-point often have less symmetry than the defect. Where they split like nuclei by more than that, the group found is too low. A shell is the nuclei of one element that lie about as far from the defect's middle and whose principal values match within about 5% of the largest, by symmetry or by chance. Its values are their mean, and its place, neighbours and axis are those of one of them. Only the defect's own atoms, those with the most spin and the most strongly coupled are given, and none that lies nearly as close to the defect's image in the next cell. The values are for one frozen structure, whose spin can be gathered on fewer atoms than ESR finds. A real centre that hops or tunnels between like distortions shows their average, and one on another of the host's sites may differ.", "approximate_point_group": "C1", "shells": [{"nucleus": "³³S", "count": 1, "role": "the defect's own and the one with the most spin in HSE06", "place_Å": "1.05 -0.25 0.92", "neighbours": "1 Si at 2.13 Å and 1 Zr at 2.75 Å", "spin_on_each_atom": {"HSE06": 0.873, "DD-PBE0": 0.893, "r²SCAN": 0.852, "PBEsol": 0.807}, "spin_in_its_sphere_in_HSE06": {"s": 0.017, "p": 0.523, "d": 0.001}, "isotropic_a_MHz": {"HSE06": 19.1, "DD-PBE0": 26.3, "r²SCAN": 49.9}, "axial_b_MHz": {"HSE06": 83.9, "DD-PBE0": 85.1, "r²SCAN": 81.4, "PBEsol": 78.2}, "principal_values_in_HSE06_MHz": [187, -65.7, -64.0], "axis_of_b_in_HSE06": "-0.56 0.16 0.81", "quadrupole_coupling_eQVzz/h_MHz": {"HSE06": -39.7, "DD-PBE0": -40.6, "r²SCAN": -38.4, "PBEsol": -36.1}, "η_in_HSE06": 0.77}, {"nucleus": "⁹¹Zr", "count": 1, "role": "the defect's own", "place_Å": "-1.02 0.31 -0.79", "from_the_nearest_atom_with_the_most_spin_Å": 2.75, "neighbours": "5 O at 1.90 to 2.57 Å and 1 S at 2.75 Å", "spin_on_each_atom": {"HSE06": -0.011, "DD-PBE0": -0.011, "r²SCAN": -0.012, "PBEsol": -0.01}, "spin_in_its_sphere_in_HSE06": {"s": -0.002, "d": -0.006}, "isotropic_a_MHz": {"HSE06": 11.2, "DD-PBE0": 11.5, "r²SCAN": 12.0, "PBEsol": 12.5}, "axial_b_MHz": {"HSE06": 0.34, "DD-PBE0": 0.38, "r²SCAN": 0.41, "PBEsol": 0.29}, "principal_values_in_HSE06_MHz": [11.9, 11.0, 10.8], "axis_of_b_in_HSE06": "0.58 -0.51 0.63", "quadrupole_coupling_eQVzz/h_MHz": {"HSE06": -80.2, "DD-PBE0": -81.0, "r²SCAN": -78.8, "PBEsol": -79.2}, "η_in_HSE06": 0.5}, {"nucleus": "²⁹Si", "count": 1, "place_Å": "1.49 -2.19 1.68", "from_the_nearest_atom_with_the_most_spin_Å": 2.13, "neighbours": "3 O at 1.60 Å and 1 S at 2.13 Å", "spin_on_each_atom": {"HSE06": 0.008, "DD-PBE0": 0.009, "r²SCAN": 0.004, "PBEsol": 0.009}, "spin_in_its_sphere_in_HSE06": {"s": -0.003, "p": -0.005, "d": 0.002}, "isotropic_a_MHz": {"HSE06": 26.5, "DD-PBE0": 27.5, "r²SCAN": 28.5, "PBEsol": 24.6}, "axial_b_MHz": {"HSE06": 0.53, "DD-PBE0": 0.6, "r²SCAN": 0.66, "PBEsol": 0.45}, "principal_values_in_HSE06_MHz": [27.6, 26.3, 25.6], "axis_of_b_in_HSE06": "-0.46 0.69 -0.56"}, {"nucleus": "¹⁷O", "count": 1, "place_Å": "0.65 0.69 -1.70", "from_the_nearest_atom_with_the_most_spin_Å": 2.82, "neighbours": "1 Si at 1.61 Å and 1 Zr at 1.94 Å", "spin_on_each_atom": {"HSE06": 0.034, "DD-PBE0": 0.028, "r²SCAN": 0.041, "PBEsol": 0.05}, "spin_in_its_sphere_in_HSE06": {"s": 0.002, "p": 0.025}, "isotropic_a_MHz": {"HSE06": -14.7, "DD-PBE0": -14.9, "r²SCAN": -17.7, "PBEsol": -14.1}, "core's_part_of_a_in_HSE06_MHz": 4.08, "axial_b_MHz": {"HSE06": -5.28, "DD-PBE0": -4.4, "r²SCAN": -6.59, "PBEsol": -7.5}, "principal_values_in_HSE06_MHz": [-25.3, -9.55, -9.32], "axis_of_b_in_HSE06": "0.45 -0.44 0.78", "quadrupole_coupling_eQVzz/h_MHz": {"HSE06": -2.76, "DD-PBE0": -2.88, "r²SCAN": -2.52, "PBEsol": -2.39}, "η_in_HSE06": 0.22}, {"nucleus": "¹⁷O", "count": 1, "place_Å": "0.86 0.58 4.05", "from_the_nearest_atom_with_the_most_spin_Å": 3.24, "neighbours": "2 Si at 1.61 to 1.62 Å", "spin_on_each_atom": {"HSE06": 0.017, "DD-PBE0": 0.015, "r²SCAN": 0.019, "PBEsol": 0.023}, "spin_in_its_sphere_in_HSE06": {"s": 0.001, "p": 0.009}, "isotropic_a_MHz": {"HSE06": -7.42, "DD-PBE0": -7.3, "r²SCAN": -9.24, "PBEsol": -7.82}, "core's_part_of_a_in_HSE06_MHz": 1.46, "axial_b_MHz": {"HSE06": -2.13, "DD-PBE0": -1.86, "r²SCAN": -2.7, "PBEsol": -2.99}, "principal_values_in_HSE06_MHz": [-11.7, -5.3, -5.28], "axis_of_b_in_HSE06": "0.11 0.43 0.90", "quadrupole_coupling_eQVzz/h_MHz": {"HSE06": -5.38, "DD-PBE0": -5.48, "r²SCAN": -5.12, "PBEsol": -5.06}, "η_in_HSE06": 0.24}, {"nucleus": "¹⁷O", "count": 1, "place_Å": "0.45 -2.54 2.84", "from_the_nearest_atom_with_the_most_spin_Å": 3.05, "neighbours": "2 Si at 1.60 to 1.62 Å", "spin_on_each_atom": {"HSE06": 0.023, "DD-PBE0": 0.02, "r²SCAN": 0.028, "PBEsol": 0.033}, "spin_in_its_sphere_in_HSE06": {"p": 0.019}, "isotropic_a_MHz": {"HSE06": -2.28, "DD-PBE0": -3.06, "r²SCAN": -3.33, "PBEsol": -0.86}, "core's_part_of_a_in_HSE06_MHz": 3.21, "axial_b_MHz": {"HSE06": -4.12, "DD-PBE0": -3.57, "r²SCAN": -4.99, "PBEsol": -5.5}, "principal_values_in_HSE06_MHz": [-10.5, 1.87, 1.82], "axis_of_b_in_HSE06": "-0.04 0.94 -0.35", "quadrupole_coupling_eQVzz/h_MHz": {"HSE06": -5.32, "DD-PBE0": -5.45, "r²SCAN": -5.04, "PBEsol": -4.96}, "η_in_HSE06": 0.3}, {"nucleus": "¹⁷O", "count": 1, "place_Å": "-1.37 1.37 0.75", "from_the_nearest_atom_with_the_most_spin_Å": 2.91, "neighbours": "1 Si at 1.61 Å and 1 Zr at 1.90 Å", "spin_on_each_atom": {"HSE06": 0.017, "DD-PBE0": 0.015, "r²SCAN": 0.019, "PBEsol": 0.022}, "spin_in_its_sphere_in_HSE06": {"s": 0.001, "p": 0.013}, "isotropic_a_MHz": {"HSE06": -3.97, "DD-PBE0": -4.57, "r²SCAN": -4.53, "PBEsol": -2.74}, "core's_part_of_a_in_HSE06_MHz": 2.09, "axial_b_MHz": {"HSE06": -2.82, "DD-PBE0": -2.53, "r²SCAN": -3.23, "PBEsol": -3.41}, "principal_values_in_HSE06_MHz": [-9.61, -1.23, -1.08], "axis_of_b_in_HSE06": "0.66 -0.65 0.37", "quadrupole_coupling_eQVzz/h_MHz": {"HSE06": -2.82, "DD-PBE0": -2.9, "r²SCAN": -2.59, "PBEsol": -2.52}, "η_in_HSE06": 0.29}, {"nucleus": "¹⁷O", "count": 1, "place_Å": "1.44 -3.24 0.48", "from_the_nearest_atom_with_the_most_spin_Å": 3.05, "neighbours": "2 Si at 1.60 to 1.62 Å", "spin_on_each_atom": {"HSE06": 0.012, "DD-PBE0": 0.01, "r²SCAN": 0.015, "PBEsol": 0.019}, "spin_in_its_sphere_in_HSE06": {"p": 0.009}, "isotropic_a_MHz": {"HSE06": -2.27, "DD-PBE0": -2.44, "r²SCAN": -2.96, "PBEsol": -1.8}, "core's_part_of_a_in_HSE06_MHz": 1.58, "axial_b_MHz": {"HSE06": -2.17, "DD-PBE0": -1.83, "r²SCAN": -2.78, "PBEsol": -3.15}, "principal_values_in_HSE06_MHz": [-6.61, -0.16, -0.04], "axis_of_b_in_HSE06": "0.21 0.90 -0.38", "quadrupole_coupling_eQVzz/h_MHz": {"HSE06": -5.06, "DD-PBE0": -5.17, "r²SCAN": -4.78, "PBEsol": -4.71}, "η_in_HSE06": 0.18}], "agreement_between_methods": {"about": "Each is against HSE06. The overlap is 1 − Σ|s − s′|/Σ(|s| + |s′|) over all atoms, and is 1 where their spins are the same. The counts and the mean are over the shells above that have a principal value of 5 MHz or more in HSE06, and the mean is of the changes' sizes, in the principal value whose axis lies nearest to that of HSE06's largest.", "DD-PBE0": {"overlap_of_the_atoms'_spins": 0.98, "shells_with_the_same_sign_of_a": "8 of 8", "same_strongest_shell": true, "mean_change_in_the_largest_principal_value_percent": 4}, "r²SCAN": {"overlap_of_the_atoms'_spins": 0.97, "shells_with_the_same_sign_of_a": "8 of 8", "same_strongest_shell": true, "mean_change_in_the_largest_principal_value_percent": 18}, "PBEsol": {"overlap_of_the_atoms'_spins": 0.94, "shells_with_the_same_sign_of_a": "8 of 8", "same_strongest_shell": true, "mean_change_in_the_largest_principal_value_percent": 12}}, "host_crystal": {"space_group": "P3_221", "primitive_cell_Å": ["4.9192 0.0000 0.0000", "-2.4596 4.2602 0.0000", "0.0000 0.0000 5.4160"], "supercell_matrix": [[-2, 1, 0], [-2, -3, 0], [2, 1, 2]], "nearest_image_Å": 13}, "run_times": ["a rough start in PBEsol or PBEsol+U, an HSE06 relaxation, and the couplings in HSE06 and then in the three other methods, in VASP (144 atoms): 5,782 s on 16 vCPUs (Intel Xeon)."]}